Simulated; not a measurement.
{"formula": "Ti7NiC5", "space_group": "Cmcm", "property": "plasma frequency and Fermi velocity", "method": {"name": "r²SCAN", "program": "The DFT code and BoltzTraP2 26.3.1", "known_error": "In our tests on 28 metals, its plasma frequencies missed the measured ones by 13% in the median and were mostly too high, most of all in the magnets Fe and FeSn, at 1.7 and 2.6 times the measured."}, "notes": ["BoltzTraP2 interpolated the bands from 408 irreducible k-points. The sums over the Fermi surface are at 300 K, without spin–orbit coupling. The plasma frequency is Drude's, unscreened. All electrons are taken to have one mean free path λ, which isn't calculated. Correlations that make electrons heavier are left out."], "values": {"plasma_frequency_eV": 2.64, "rms_fermi_velocity_1e5_m_per_s": 3.29, "resistivity_times_mean_free_path_1e-16_ohm_m2": 24.9, "lowest_plasma_frequency_eV": 1.23, "highest_plasma_frequency_eV": 3.82, "resistivity_times_mean_free_path_along_best_axis_1e-16_ohm_m2": 12.3, "resistivity_times_mean_free_path_along_worst_axis_1e-16_ohm_m2": 87.8}, "structure": {"cell": {"a": 3.076, "b": 10.209, "c": 18.801}, "sites": [["Ti", "4c", 0, 0.4723, 0.25], ["Ti", "8f", 0, 0.0888, 0.601], ["Ti", "8f", 0, 0.1754, 0.1658], ["Ti", "8f", 0, 0.3634, 0.534], ["Ni", "4c", 0, 0.7964, 0.25], ["C", "4a", 0, 0, 0], ["C", "8f", 0, 0.2739, 0.0705], ["C", "8f", 0, 0.4551, 0.6408]], "relaxed_in": "r²SCAN", "starting_structure": "a calculated one from the Alexandria database"}, "ground_state": {"method": "r²SCAN", "program": "dft", "energy_above_hull_meV_per_atom": 23, "magnetic_order": "none"}, "notes_on_the_results": {"notes": ["The plasma frequency is 3.82 eV along a, 2.18 along b and 1.23 along c, with a root mean square of 2.64. On their own k-mesh, these sums have 0.28 states per eV and atom at the Fermi level.", "The resistivity times λ is 12.3 × 10⁻¹⁶ Ω m² along a, 36.0 along b and 87.8 along c, with a harmonic mean of 24.9."]}, "run_times": {"this_property": ["r²SCAN single point with band energies, 5 runs (26 atoms, 216 k-points): from 24 s (bands at 170 k-points) to 1.9 min (bands at 320 k-points) on 16 vCPUs, summing to 4.8 min.", "BoltzTraP2, band interpolation and Boltzmann transport, 3 runs (26 atoms, 11 bands): from 5 s (72 irreducible k-points) to 10 s (408 irreducible k-points) on 4 vCPUs (Intel Xeon), summing to 21 s.", "Together these used 79 vCPU-minutes."]}}